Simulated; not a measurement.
{"material": "amorphous Sb₃₃Ge₇S₅₀Se₁₀", "nominal_atomic_percent": {"Ge": 7.0, "S": 50.0, "Sb": 33.0, "Se": 10.0}, "how_its_cells_were_made": "A learned potential (a NEP) cooled 6 melts of about 100 atoms (starting temperature 1200 K) at 0.7 K/ps, under 0.3 GPa, and another, PET-MAD, annealed them. VASP, in r²SCAN+rVV10 without spin, then relaxed each glass's atoms and volume at 0 K. The melts were cooled under a load, which was chosen to bring six trial glasses near their measured densities. So fast a quench leaves more disorder than a real glass has, and the composition may really crystallise or unmix.", "cells": 6, "density": {"method": "The volume that VASP's r²SCAN+rVV10 gave after the learned potential's quench.", "known_error": "It was about 4% under the measured density in 32 chalcogenide glasses and films.", "g_per_cm3": 4.02}, "thermal_conductivity": {"method": "Calculated by the harmonic theory of Allen and Feldman, in r²SCAN+rVV10 without spin, by our plane-wave PAW DFT code. That relaxed each cell's atoms again at its volume, to 0.003 eV/Å, and found its force constants by perturbation theory, at 300 eV and Γ. They were interpolated to 4×4×4 wavevectors, with the long-ranged forces of the Born charges. Those forces are left out in cell 2, where the filled and empty levels at that k-point, which may be a defect's, lie within 0.5 eV, and the levels there are smeared by 0.05 eV. A mode's diffusivity sums its couplings to the others by the heat flux, and we gave that sum's delta function a Gaussian's standard deviation of 0.45 to 0.48 meV, which is four spacings of the lower half of the modes. The modes have Bose–Einstein statistics, and the structure is frozen at every temperature. Anharmonicity, the long free paths of sound waves, any electrons' heat and a film's interfaces are left out.", "known_error": "It usually reads low, and it failed its check on changes. For about 35 chalcogenide glasses and films at room temperature, it gave a median of about 0.75 of the measured value, and 0.6 to 1.15 for eight in ten. Most bulk selenides read about 0.7, as did Ge₂Sb₂Te₅, the best-measured film, while one laboratory's films and two Te-rich glasses mostly read high. It followed the changes among bulk Ge–Ga–Se glasses, but among like tellurides it did worse than assuming none. Other temperatures are unchecked, and many such glasses soften or crystallise below 600 K.", "numerical_tests": "In tests on about ten chalcogenide cells, another k-point moved the value at 300 K by up to 4%, and the recommended 500 eV by about 1% at most. Leaving out the Born charges' forces lowered it by 2 to 6%. VASP's force constants, with our own sum, gave 7% more in one cell. Twice the atoms moved GeSe₂'s by −1 ± 3%.", "cautions": ["Some of these results are doubtful; see the notes after them."], "at_300_k_w_per_m_k": 0.183, "its_standard_error_over_the_cells": 0.005, "by_cell_at_300_k_w_per_m_k": {"1": 0.195, "2": 0.177, "3": 0.171, "4": 0.194, "5": 0.17, "6": 0.192}, "thermal_diffusivity_at_300_k_mm2_per_s": 0.136, "by_temperature_w_per_m_k": {"100 K": 0.153, "150 K": 0.169, "200 K": 0.176, "250 K": 0.181, "300 K": 0.183, "400 K": 0.186, "500 K": 0.187, "600 K": 0.188}, "notes_on_the_results": {"cautions": ["In cells 2 and 3, some interpolated modes away from Γ are imaginary, and are left out."]}}, "minimum_thermal_conductivity": {"method": "Cahill and Pohl's formula, for comparison, with the speeds of sound from Voigt's averages of VASP's r²SCAN+rVV10 elastic constants. For those a learned potential proposed how the ions follow a strain.", "known_error": "It reads high. For about 35 chalcogenides, the value at 300 K was a median 1.3 times the measured one, and 1.1 to 2.1 for eight in ten. Such cells' Young's moduli average about 14% under the measured ones, so the speeds are probably a little low.", "longitudinal_and_transverse_speeds_km_per_s": [2.52, 1.4], "at_300_k_w_per_m_k": 0.31, "at_high_temperature_w_per_m_k": 0.32}, "thermodynamics": {"method": "Our harmonic sums over the same r²SCAN+rVV10 modes of our DFT code, at constant volume.", "known_error": "They weren't checked against measurements. They leave out anharmonicity, expansion, the glass transition and the configurational entropy.", "heat_capacity_j_per_g_k": {"100 K": 0.226, "150 K": 0.279, "200 K": 0.308, "250 K": 0.324, "300 K": 0.334, "400 K": 0.345, "500 K": 0.35, "600 K": 0.353}, "vibrational_entropy_at_300_k_j_per_k_and_mole_of_atoms": 37.5, "zero_point_energy_mev_per_atom": 32.0}, "vibrations": {"method": "Our sums over the same harmonic r²SCAN+rVV10 modes and Allen–Feldman diffusivities of our DFT code, with the cells pooled. A participation ratio is 1 where all atoms share a mode's energy equally.", "known_error": "They weren't checked against measurements. In four cells of various glasses, VASP's wavenumbers agreed within about 5 cm⁻¹ (root mean square). So small a cell describes the lowest band poorly, and overstates a localised mode's participation ratio.", "columns": ["per cent of the modes", "their mean diffusivity in mm²/s", "per cent of the conductivity at 300 K", "their mean participation ratio at Γ", "per cent of the infrared intensity at Γ, by the Born charges of cells 1, 3, 4, 5 and 6"], "by_wavenumber_per_cm": {"0 to 50": [13.4, 0.362, 38.4, 0.38, 1.8], "50 to 100": [21.9, 0.177, 30.4, 0.38, 6.6], "100 to 150": [17.0, 0.098, 12.8, 0.3, 11.6], "150 to 200": [10.4, 0.053, 4.1, 0.16, 11.2], "200 to 250": [6.2, 0.037, 1.7, 0.07, 14.5], "250 to 300": [12.4, 0.082, 6.9, 0.16, 29.1], "300 to 350": [11.7, 0.063, 4.8, 0.14, 14.9], "350 to 400": [5.4, 0.023, 0.7, 0.07, 8.3], "400 to 450": [1.4, 0.008, 0.1, 0.04, 2.1]}}, "dielectric_response": {"method": "Perturbation theory in r²SCAN+rVV10 by our DFT code, on one shifted k-point, with the ions' part from the harmonic modes at Γ. One soft mode can dominate that part in a cell, so these are medians over cells 1, 3, 4, 5 and 6.", "known_error": "These weren't checked against measurements, and defect levels in a quenched cell's gap can inflate them. In 99 chalcogenide cells the electronic constant was a median 6% above that of a method in VASP, and the static one 9%. In cells 3, 4, 5 and 6, the program warned that the k-points may be too few for this response.", "electronic_dielectric_constant": 7.84, "static_dielectric_constant": 18.6, "mean_born_charges_e": {"Ge": 2.76, "S": -2.03, "Sb": 3.02, "Se": -1.77}}, "run_times": ["r²SCAN+rVV10 relaxation, perturbation theory with a field and Allen–Feldman sums in our DFT code, 5 runs (98 to 102 atoms): 628 to 1,011 s each on 16 vCPUs (AMD EPYC).", "r²SCAN+rVV10 relaxation, perturbation theory and Allen–Feldman sums in our DFT code (102 atoms): 767 s on 16 vCPUs (AMD EPYC)."]}